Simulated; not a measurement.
{"material": "amorphous Si₇₉Sr₁₄Ba₇ oxynitride with 15% N", "family": "silicate glasses and oxynitrides", "design": {"base": "Si", "second": "Sr", "second_percent": 14, "third": "Ba", "third_percent": 7, "fourth": null, "fourth_percent": 0, "nitrogen": 15}, "nominal_atomic_percent": {"Ba": 2.63, "N": 9.37, "O": 53.11, "Si": 29.64, "Sr": 5.25}, "method": "One cell of this glass, which learned potentials quenched from the melt and DFT then relaxed. One cell's values scatter about the glass's. Springs kept the hot anions from pairing. So fast a quench leaves more disorder than a real glass has, and the composition may really crystallise or unmix. VASP then calculated the cells in r²SCAN+rVV10 at one k-point, without spin. A cell counts as relaxed if no force is over 0.15 eV/Å. A learned potential proposes how the ions follow a strain or a field, and directions in which it slides are pinned. That can leave one cell's modulus a fifth too high. The moduli are Voigt's averages, an upper bound. Neighbours are counted within 1.32 times the cation's usual distance to its three nearest anions, and their means are over the cations. The mean bond length averages each kind of bond's median. The formation energy is from the elements' crystals and molecules, whose runs had their own cutoff and k-meshes, with no correction. The electrons' responses are plain r²SCAN's. The spectrum is of independent electrons on a finer mesh, with the empty bands raised by HSE06's shift. Tauc's line is fitted where α is 30,000 to 200,000 per cm, and no gap is given where it ends well below the cells' lowest transitions. The index is at 633 nm, from ε∞ in a finite field, with that spectrum's dispersion.", "check_against_measurements": {"summary": "Against measurements on dense films and bulk glasses of oxides and oxynitrides, this method's mean error, and its root-mean-square error in a change, were: density 1% low and 5% (45 cases); Young's modulus 18% low and 21% (29 cases); index 1% high and 3% (34 cases); dielectric constant κ 3% low and 37% (76 cases); Tauc gap 13% low and 23% (31 cases, and 1 with no value). Over amorphous materials of all sorts, they were 1% high and 2% for 50 bond lengths, and 1% high and 13% for 53 coordination numbers. No formation energy or thermal conductivity was compared.", "properties": {"density": {"bar": "met", "least_change_taken_as_resolved": "12%"}, "Young's modulus": {"bar": "missed, with an error in a change of 21% (23% among films), against a bar of 11% and 64% for predicting no change", "least_change_taken_as_resolved": "26%"}, "refractive index": {"bar": "missed, with an error in a change of 4.1% among films, against a bar of 3.5% and 19% for predicting no change", "least_change_taken_as_resolved": "7%"}, "dielectric constant κ": {"bar": "missed, with an error in a change of 37% (45% among films), against a bar of 15% and 90% for predicting no change", "least_change_taken_as_resolved": "57%"}, "Tauc gap": {"bar": "missed, with an error in a change of 23%, against a bar of 9% and 39% for predicting no change", "least_change_taken_as_resolved": "26%"}, "mean bond length": {"bar": "missed, with an error in a change of 2.7% among films, against a bar of 2% and 22% for predicting no change", "least_change_taken_as_resolved": "4%"}, "mean coordination number": {"bar": "missed, with an error in a change of 13% (15% among films), against a bar of 10% and 69% for predicting no change", "least_change_taken_as_resolved": "17%"}}}, "atoms_in_the_cell": {"Ba": 2, "N": 10, "O": 55, "Si": 31, "Sr": 6}, "density_g_per_cm3": 3.05, "youngs_modulus_gpa": 88.314, "mean_coordination": 4.769, "mean_bond_length_angstrom": 2.0, "formation_energy_ev_per_atom": -2.741, "bulk_modulus_gpa": 58.13, "shear_modulus_gpa": 35.416, "failures": [], "structure_from_the_learned_potential": {"cubic_cell_side_angstrom": 11.375, "positions_angstrom": {"Ba": [[10.837, 0.973, 10.66], [6.06, 6.529, 2.195]], "N": [[10.653, 7.546, 4.488], [10.264, 0.91, 6.145], [0.502, 7.372, 8.636], [3.168, 7.275, 7.446], [5.285, 5.928, 8.653], [3.863, 8.607, 4.947], [9.541, 7.602, 10.509], [5.061, 2.666, 4.285], [1.267, 8.696, 6.245], [4.081, 8.475, 2.11]], "O": [[6.316, 10.446, 10.491], [9.546, 1.263, 1.664], [9.017, 0.509, 8.78], [11.021, 10.195, 4.596], [1.416, 6.041, 2.33], [2.955, 10.607, 2.697], [3.226, 3.604, 5.99], [1.554, 8.698, 3.599], [10.405, 4.988, 9.021], [8.717, 5.808, 2.139], [2.674, 2.532, 8.288], [5.915, 3.132, 6.956], [5.702, 7.742, 6.754], [7.118, 1.589, 2.903], [2.042, 5.084, 8.652], [0.339, 3.175, 7.446], [7.137, 6.403, 10.517], [1.659, 1.435, 6.092], [4.902, 8.764, 8.994], [0.629, 8.353, 11.147], [6.671, 7.643, 4.447], [10.57, 9.683, 7.678], [0.819, 3.405, 10.075], [7.332, 4.08, 3.71], [5.853, 3.541, 1.719], [6.223, 9.929, 5.443], [0.329, 4.917, 4.476], [8.489, 6.566, 8.122], [9.752, 3.362, 11.01], [6.269, 10.815, 7.944], [3.79, 2.817, 0.397], [0.111, 5.772, 11.043], [4.841, 11.121, 1.119], [7.508, 8.667, 9.002], [9.135, 5.371, 4.7], [4.889, 5.374, 4.611], [4.221, 1.203, 6.42], [0.106, 0.628, 8.2], [8.555, 4.076, 7.364], [10.501, 5.946, 6.675], [6.228, 1.587, 11.304], [2.857, 9.828, 11.345], [1.633, 9.646, 9.007], [4.736, 5.816, 0.083], [11.165, 1.321, 3.682], [7.539, 11.038, 1.319], [6.805, 1.011, 5.833], [2.768, 4.173, 3.539], [6.017, 3.904, 10.4], [8.509, 10.504, 6.634], [2.697, 7.338, 10.051], [9.819, 3.496, 2.923], [0.603, 2.439, 1.511], [2.278, 6.432, 4.964], [8.895, 11.318, 3.783]], "Si": [[2.023, 8.827, 10.389], [4.026, 4.071, 4.638], [0.388, 8.768, 4.753], [2.971, 2.172, 6.717], [1.458, 3.579, 8.575], [5.563, 8.443, 5.267], [6.245, 9.662, 9.098], [0.637, 8.936, 7.849], [10.686, 2.247, 2.406], [10.611, 5.969, 5.065], [9.486, 5.274, 7.756], [3.153, 9.027, 3.413], [4.78, 7.378, 8.082], [2.68, 7.73, 5.891], [6.247, 0.023, 0.381], [0.253, 1.601, 6.914], [8.19, 7.296, 9.626], [2.094, 6.694, 8.624], [11.096, 7.257, 10.199], [6.952, 10.919, 6.47], [8.274, 0.589, 2.434], [5.365, 2.99, 0.233], [10.818, 4.341, 10.427], [9.855, 11.243, 7.559], [6.327, 2.953, 3.152], [5.544, 2.03, 5.893], [8.787, 4.698, 3.252], [10.309, 0.262, 4.582], [5.711, 5.578, 10.211], [1.701, 5.464, 3.773], [3.753, 9.925, 1.352]], "Sr": [[2.526, 5.052, 0.39], [8.658, 8.192, 6.031], [2.742, 1.747, 2.434], [6.603, 5.289, 6.335], [10.656, 7.195, 1.816], [7.498, 2.472, 8.787]]}}, "structure_relaxed_by_dft": {"cubic_cell_side_angstrom": 11.358, "positions_angstrom": {"Ba": [[10.8, 0.969, 10.674], [6.097, 6.569, 2.149]], "N": [[10.644, 7.487, 4.529], [10.215, 0.891, 6.174], [0.504, 7.356, 8.615], [3.175, 7.249, 7.42], [5.325, 5.918, 8.603], [3.835, 8.611, 4.914], [9.549, 7.656, 10.479], [5.057, 2.678, 4.255], [1.27, 8.683, 6.235], [4.048, 8.464, 2.088]], "O": [[6.285, 10.365, 10.522], [9.515, 1.221, 1.681], [8.966, 0.49, 8.807], [10.921, 10.135, 4.624], [1.434, 6.07, 2.302], [2.902, 10.597, 2.666], [3.164, 3.574, 5.926], [1.507, 8.695, 3.582], [10.327, 4.938, 9.08], [8.765, 5.855, 2.167], [2.686, 2.524, 8.27], [5.831, 3.175, 6.918], [5.694, 7.742, 6.703], [7.102, 1.608, 2.9], [2.042, 5.067, 8.65], [0.325, 3.148, 7.475], [7.186, 6.382, 10.466], [1.627, 1.39, 6.11], [4.893, 8.74, 8.966], [0.661, 8.361, 11.128], [6.668, 7.725, 4.389], [10.538, 9.651, 7.669], [0.832, 3.401, 10.09], [7.309, 4.127, 3.658], [5.829, 3.541, 1.683], [6.151, 9.981, 5.449], [0.343, 4.875, 4.423], [8.54, 6.572, 8.074], [9.81, 3.368, 11.169], [6.243, 10.832, 7.972], [3.793, 2.819, 0.321], [0.136, 5.793, 11.03], [4.815, 11.138, 1.143], [7.499, 8.655, 8.95], [9.128, 5.324, 4.729], [4.88, 5.384, 4.619], [4.205, 1.192, 6.373], [0.078, 0.605, 8.227], [8.508, 4.052, 7.374], [10.574, 5.791, 6.694], [6.237, 1.568, 11.273], [2.879, 9.843, 11.292], [1.647, 9.631, 8.967], [4.785, 5.81, 0.054], [11.098, 1.294, 3.708], [7.487, 10.98, 1.368], [6.812, 1.059, 5.885], [2.791, 4.191, 3.48], [6.053, 3.888, 10.345], [8.466, 10.479, 6.649], [2.71, 7.323, 10.024], [9.791, 3.473, 2.924], [0.614, 2.364, 1.537], [2.266, 6.421, 4.944], [8.827, 11.271, 3.813]], "Si": [[2.047, 8.823, 10.353], [4.014, 4.076, 4.616], [0.367, 8.739, 4.766], [2.946, 2.152, 6.691], [1.464, 3.558, 8.585], [5.537, 8.477, 5.232], [6.233, 9.642, 9.092], [0.636, 8.921, 7.829], [10.657, 2.216, 2.416], [10.619, 5.902, 5.085], [9.486, 5.221, 7.762], [3.109, 9.015, 3.385], [4.79, 7.359, 8.042], [2.679, 7.716, 5.871], [6.226, 0.012, 0.394], [0.225, 1.574, 6.936], [8.218, 7.301, 9.576], [2.096, 6.677, 8.598], [11.094, 7.264, 10.185], [6.92, 10.927, 6.488], [8.237, 0.573, 2.458], [5.373, 2.986, 0.19], [10.82, 4.338, 10.481], [9.816, 11.208, 7.587], [6.314, 2.979, 3.123], [5.518, 2.047, 5.86], [8.795, 4.704, 3.249], [10.246, 0.243, 4.611], [5.757, 5.565, 10.158], [1.709, 5.46, 3.738], [3.735, 9.92, 1.338]], "Sr": [[2.572, 5.096, 0.371], [8.635, 8.192, 5.982], [2.786, 1.746, 2.358], [6.612, 5.301, 6.318], [10.696, 7.243, 1.834], [7.394, 2.4, 8.687]]}}, "run_times": ["melt and quench on the learned potential PET-MAD-S 1.6 (with VASP's single points, to correct its pressure), 6 runs (96 to 104 atoms): 5,209 to 8,761 s each on 4 vCPUs (AMD EPYC, Intel Xeon).", "r²SCAN+rVV10 relaxation in VASP, 6 runs (96 to 104 atoms): 318 to 802 s each on 16 vCPUs (AMD EPYC, Intel Xeon).", "r²SCAN response to a field in VASP, 4 runs (96 to 104 atoms): 1,364 to 3,123 s each on 16 vCPUs (AMD EPYC, Intel Xeon).", "r²SCAN+rVV10 force constants in VASP, 4 runs (96 to 104 atoms): 475 to 1,116 s each on 16 vCPUs (AMD EPYC, Intel Xeon).", "r²SCAN+rVV10 elastic constants in VASP, 6 runs (96 to 104 atoms): 668 to 1,673 s each on 16 vCPUs (AMD EPYC, Intel Xeon).", "HSE06 levels in VASP, 4 runs (96 to 104 atoms): 243 to 401 s each on 16 vCPUs (AMD EPYC, Intel Xeon).", "r²SCAN optical spectrum in VASP, 4 runs (96 to 104 atoms): 637 to 969 s each on 16 vCPUs (AMD EPYC, Intel Xeon)."]}